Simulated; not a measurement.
{"formula": "Sc2Hf2Ag", "space_group": "I4/mmm", "property": "plasma frequency and Fermi velocity", "method": {"name": "r²SCAN", "program": "The DFT code and BoltzTraP2 26.3.1", "known_error": "In our tests on 28 metals, its plasma frequencies missed the measured ones by 13% in the median and were mostly too high, most of all in the magnets Fe and FeSn, at 1.7 and 2.6 times the measured."}, "notes": ["BoltzTraP2 interpolated the bands from 1223 irreducible k-points. The sums over the Fermi surface are at 300 K, without spin–orbit coupling. The plasma frequency is Drude's, unscreened. All electrons are taken to have one mean free path λ, which isn't calculated. Correlations that make electrons heavier are left out.", "These are the figures of the magnetic order that is given, and can change much with that order."], "caution": "The crystal's structure or ground state is in some doubt; see the notes after the results.", "values": {"plasma_frequency_eV": 3.28, "rms_fermi_velocity_1e5_m_per_s": 3.06, "resistivity_times_mean_free_path_1e-16_ohm_m2": 15.5, "lowest_plasma_frequency_eV": 2.72, "highest_plasma_frequency_eV": 3.53, "resistivity_times_mean_free_path_along_best_axis_1e-16_ohm_m2": 13.8, "resistivity_times_mean_free_path_along_worst_axis_1e-16_ohm_m2": 20.8, "spin_polarisation_of_current_percent": -5}, "structure": {"cell": {"a": 3.201, "c": 21.323}, "sites": [["Sc", "4e", 0, 0, 0.4094], ["Hf", "4e", 0, 0, 0.2], ["Ag", "2a", 0, 0, 0]], "relaxed_in": "r²SCAN", "starting_structure": "a calculated one from the Alexandria database"}, "ground_state": {"method": "r²SCAN", "program": "dft", "energy_above_hull_meV_per_atom": 54, "magnetic_order": "ferromagnetic", "kind_of_order_is_decided_in_this_method": false}, "notes_on_the_results": {"notes": ["The plasma frequency is 3.53 eV in the ab plane and 2.72 along c, with a root mean square of 3.28.", "The resistivity times λ is 13.8 × 10⁻¹⁶ Ω m² in the ab plane and 20.8 along c, with a harmonic mean of 15.5.", "The mean plasma frequency is 2.26 eV for the majority spin and 2.38 eV for the minority spin, which add in squares. In these sums the two spins have 0.43 and 0.53 states per eV and atom, with root-mean-square velocities of 3.13 and 3.00 × 10⁵ m/s. With one relaxation time, the current's spin polarisation is 5%, in favour of the minority spin.", "The remaining notes are on the crystal's structure and ground state.", "The magnetic order is undecided, since the lowest states are too close to rank with confidence. DFT often gives a metal weak moments that the real one lacks, so this one's may not be real."]}, "run_times": {"this_property": ["r²SCAN single point with band energies (5 atoms, 1,024 k-points, bands at 72 k-points, spin-polarised): 69 s on 4 vCPUs (Intel Xeon).", "r²SCAN single point with band energies, 6 runs (5 atoms, 1,024 k-points, spin-polarised): from 19 s (bands at 320 k-points) to 49 s (bands at 1,223 k-points) on 16 vCPUs (Intel Xeon), summing to 2.8 min.", "BoltzTraP2, band interpolation and Boltzmann transport, 4 runs (5 atoms, 11 bands): from 5 s (72 irreducible k-points) to 14 s (1,223 irreducible k-points) on 4 vCPUs (AMD EPYC), summing to 32 s.", "Together these used 52 vCPU-minutes."]}}